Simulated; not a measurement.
{"formula": "SrRh2B2", "space_group": "Fddd", "property": "surface energy and work function", "of": {"face": "(1 1 1)", "termination": "Sr, with B at 0.36 Å beneath it as cut"}, "method": {"name": "r²SCAN on a slab", "program": "dft", "known_error": "In our r²SCAN tests, work functions were 0.2 eV too low on average and up to 0.7 (37 faces of 16 crystals), and five elements' mean surface energies within 21% of measurement; compounds' are untested."}, "notes": ["The surface stress is rough: in our test on one face of a metal, it went from 0.8 to 1.9 N/m with the mesh and the thickness.", "The cut breaks 24.3 Sr–B (3.08 to 3.42 Å), 18.2 Sr–Rh (3.07 to 3.32 Å), 9.1 Sr–Sr (3.86 Å), 6.1 Rh–B (2.10 Å) and 3.0 Rh–Rh (2.79 Å) bonds per nm², for the two new faces together.", "The slab is bare and stoichiometric. A learned potential (PET-OMat) chose its cut and starting positions, from which r²SCAN relaxed it. A reconstruction may have been missed, and no other thickness was tried."], "caution": "The crystal's structure or ground state is in some doubt; see the notes after the results.", "values": {"surface_energy_J_per_m2": 1.22, "work_function_eV": 2.65, "tensile_surface_stress_averaged_over_directions_N_per_m": 1.8, "outer_atoms_move_out_from_slab_middle_A": {"Sr": 0.12}}, "structure": {"origin_choice": 2, "cell": {"a": 6.033, "b": 9.398, "c": 10.639}, "sites": [["Sr", "8a", 0.125, 0.125, 0.125], ["Rh", "16g", 0.125, 0.125, 0.4943], ["B", "16f", 0.125, 0.4533, 0.125]], "relaxed_in": "r²SCAN", "starting_structure": "a measured one from the Crystallography Open Database", "slab": {"atoms": 30, "thickness_A": 13.7, "surface_cell": {"a": 5.58, "b": 6.12, "gamma": 105.5}}}, "ground_state": {"method": "r²SCAN", "program": "dft", "energy_above_hull_meV_per_atom": 0, "magnetic_order": "none"}, "notes_on_the_results": {"notes": ["The remaining notes are on the crystal's structure and ground state.", "Learned potentials relaxed some other structures of this formula and put them higher, and DFT didn't calculate them, so one may still be lower."]}, "run_times": {"this_property": ["The learned potential PET-OMat, first guess at the structure, which DFT may not use (10 atoms): 8 s on 4 vCPUs (Intel Xeon).", "The learned potential PET-OMat, screening and relaxations of candidate slabs, 3 runs (at most 112 atoms): from 36 s (1 face) to 4.1 min (13 faces) on 16 vCPUs, summing to 5.4 min.", "r²SCAN relaxation in a fixed cell, 3 runs (30 atoms, cell with vacuum, 5 steps): from 34 s (49 k-points) to 37 s (36 k-points) on 16 vCPUs (AMD EPYC), summing to 1.8 min.", "r²SCAN single point, 6 runs: from 16 s (10 atoms, 1,300 k-points) to 51 s (30 atoms, 90 k-points, cell with vacuum) on 16 vCPUs (AMD EPYC), summing to 3.6 min.", "Together these used 2.9 vCPU-hours.", "These runs were for 3 cuts of its faces together."]}}